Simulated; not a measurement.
{"series": "Xe through sheets with no defect", "what_changes": "the sheet", "about": "These values are gathered from the members' own records, and the series may have further members that aren't given here. A pair of members is compared in the methods that have both. The methods disagree on it if two put it in opposite orders, each by more than any stated margin, and it's otherwise too close to tell if one is within that margin. Signs are counted likewise. A percentage is null where the mean size is within the margin. Agreement between methods doesn't show that they're right.", "quantities": [{"quantity": "the highest saddle on the lowest way through that was found, over the free gas and the empty sheet (negative where it's no barrier to a molecule that comes from the gas), in eV", "methods_and_checks": ["Plane-wave PAW DFT in VASP 6.6.1, on a neutral, free-standing sheet. r²SCAN+rVV10 (in TaS₂ and NbS₂, rev-vdW-DF2) relaxed the minima and paths, which the learned potential PET-MAD-S 1.6 proposed, and the other functionals are single points at its structures. Energies are static, with no zero-point terms. This kind missed four of its five marks against measurements, in r²SCAN+rVV10, one of them only for want of two rates. The barriers out of bilayer silica's cage for Ar, Kr and Xe are 1% under, 11% over and 22% over those that we infer from release temperatures on Ru (Zhong et al., Adv. Funct. Mater. 29, 1806583), so their rise from Ar to Xe is 57% too steep. Ten wells on graphene are 19% deeper in all than values scaled from graphite's, and neon's twice as deep. Three wells' heights are within 4%. Of twelve measured limits on rates through perfect sheets, ten are met, and for two we have no rate. We found no measured barrier for a known vacancy, boundary or hole, so those are unchecked. The search can miss a lower path or minimum. Eight random cases were searched again, harder and from another seed: seven gave the same within 2 meV, and one a top 16% higher. In cells 1.8 times as large, three cases on graphene and h-BN had tops and wells within 7%. The other functionals are at the main one's lattice constant, so part of their spread is strain. In graphene and h-BN, RPBE gains about 0.8 eV for each Å by which the sheet's bonds lengthen in all, which can be most of a low barrier, and rev-vdW-DF2 a third of that. On the chalcogenides that turns the relaxations' noise into up to 0.01 eV, or all of helium's well. "], "members": [{"member": "graphene", "r²SCAN+rVV10": 20.22, "HSE06+D3(BJ)": 20.86, "rev-vdW-DF2": 19.12, "RPBE+D3(0)": 19.05}, {"member": "hexagonal bilayer SiO₂", "r²SCAN+rVV10": 3.13, "HSE06+D3(BJ)": 3.05, "rev-vdW-DF2": 3.06, "RPBE+D3(0)": 3.56}], "agreement": {"margin": 0.05, "all methods": {"on_each_member's_sign": {"agree": 2, "disagree": 0}, "on_each_pair's_order": {"agree": 1, "disagree": 0}}, "HSE06+D3(BJ) against r²SCAN+rVV10": {"on_each_member's_sign": {"agree": 2, "disagree": 0}, "on_each_pair's_order": {"agree": 1, "disagree": 0}, "mean_difference": 0.28, "mean_absolute_difference_as_percent_of_the_mean_size": 3.1, "mean_absolute_difference_in_changes_between_members_as_percent_of_their_mean_size": 4.2}, "rev-vdW-DF2 against r²SCAN+rVV10": {"on_each_member's_sign": {"agree": 2, "disagree": 0}, "on_each_pair's_order": {"agree": 1, "disagree": 0}, "mean_difference": -0.585, "mean_absolute_difference_as_percent_of_the_mean_size": 5.0, "mean_absolute_difference_in_changes_between_members_as_percent_of_their_mean_size": 6.0}, "RPBE+D3(0) against r²SCAN+rVV10": {"on_each_member's_sign": {"agree": 2, "disagree": 0}, "on_each_pair's_order": {"agree": 1, "disagree": 0}, "mean_difference": -0.37, "mean_absolute_difference_as_percent_of_the_mean_size": 6.9, "mean_absolute_difference_in_changes_between_members_as_percent_of_their_mean_size": 9.4}}}, {"quantity": "the lowest unbonded minimum that was found at the opening before any hump of the way through, from above, over the free gas and the empty sheet (negative where it binds), in eV", "methods_and_checks": ["Plane-wave PAW DFT in VASP 6.6.1, on a neutral, free-standing sheet. r²SCAN+rVV10 (in TaS₂ and NbS₂, rev-vdW-DF2) relaxed the minima and paths, which the learned potential PET-MAD-S 1.6 proposed, and the other functionals are single points at its structures. Energies are static, with no zero-point terms. This kind missed four of its five marks against measurements, in r²SCAN+rVV10, one of them only for want of two rates. The barriers out of bilayer silica's cage for Ar, Kr and Xe are 1% under, 11% over and 22% over those that we infer from release temperatures on Ru (Zhong et al., Adv. Funct. Mater. 29, 1806583), so their rise from Ar to Xe is 57% too steep. Ten wells on graphene are 19% deeper in all than values scaled from graphite's, and neon's twice as deep. Three wells' heights are within 4%. Of twelve measured limits on rates through perfect sheets, ten are met, and for two we have no rate. We found no measured barrier for a known vacancy, boundary or hole, so those are unchecked. The search can miss a lower path or minimum. Eight random cases were searched again, harder and from another seed: seven gave the same within 2 meV, and one a top 16% higher. In cells 1.8 times as large, three cases on graphene and h-BN had tops and wells within 7%. The other functionals are at the main one's lattice constant, so part of their spread is strain. In graphene and h-BN, RPBE gains about 0.8 eV for each Å by which the sheet's bonds lengthen in all, which can be most of a low barrier, and rev-vdW-DF2 a third of that. On the chalcogenides that turns the relaxations' noise into up to 0.01 eV, or all of helium's well. "], "members": [{"member": "graphene", "r²SCAN+rVV10": -0.154, "HSE06+D3(BJ)": -0.196, "rev-vdW-DF2": -0.152, "RPBE+D3(0)": -0.145}, {"member": "hexagonal bilayer SiO₂", "r²SCAN+rVV10": -0.156, "HSE06+D3(BJ)": -0.21, "rev-vdW-DF2": -0.146, "RPBE+D3(0)": -0.163}], "agreement": {"margin": 0.02, "all methods": {"on_each_member's_sign": {"agree": 2, "disagree": 0}, "on_each_pair's_order": {"agree": 0, "disagree": 0, "too_close_to_tell": 1}}, "HSE06+D3(BJ) against r²SCAN+rVV10": {"on_each_member's_sign": {"agree": 2, "disagree": 0}, "on_each_pair's_order": {"agree": 0, "disagree": 0, "too_close_to_tell": 1}, "mean_difference": -0.048, "mean_absolute_difference_as_percent_of_the_mean_size": 31.0, "mean_absolute_difference_in_changes_between_members_as_percent_of_their_mean_size": null}, "rev-vdW-DF2 against r²SCAN+rVV10": {"on_each_member's_sign": {"agree": 2, "disagree": 0}, "on_each_pair's_order": {"agree": 0, "disagree": 0, "too_close_to_tell": 1}, "mean_difference": 0.006, "mean_absolute_difference_as_percent_of_the_mean_size": 3.9, "mean_absolute_difference_in_changes_between_members_as_percent_of_their_mean_size": null}, "RPBE+D3(0) against r²SCAN+rVV10": {"on_each_member's_sign": {"agree": 2, "disagree": 0}, "on_each_pair's_order": {"agree": 0, "disagree": 0, "too_close_to_tell": 1}, "mean_difference": 0.001, "mean_absolute_difference_as_percent_of_the_mean_size": 5.2, "mean_absolute_difference_in_changes_between_members_as_percent_of_their_mean_size": null}}}]}